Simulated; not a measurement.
{"formula": "SrLa2Se3", "space_group": "Immm", "property": "band gap", "method": {"name": "HSE06, without phonons or spin–orbit coupling", "program": "dft", "known_error": "In our tests HSE06 closed several narrow gaps, of up to 0.3 eV, and an optical one of 0.75 eV. A zero can also be false where the real crystal has a lower symmetry."}, "notes": ["The calculation keeps the crystal's symmetry, so it could miss a gap that needs orbitals or charges to order, or atoms to pair."], "caution": "The crystal's structure or ground state is in some doubt; see the notes after the results.", "values": {"band_gap_eV": 0.0}, "structure": {"cell": {"a": 4.301, "b": 6.117, "c": 13.062}, "sites": [["Sr", "2a", 0, 0, 0], ["La", "4i", 0, 0, 0.3344], ["Se", "2d", 0.5, 0, 0.5], ["Se", "4j", 0.5, 0, 0.167]], "relaxed_in": "r²SCAN+rVV10", "starting_structure": "a calculated one from the Alexandria database"}, "ground_state": {"method": "r²SCAN+rVV10", "program": "dft", "energy_above_hull_meV_per_atom": 38, "band_gap_eV": 0.0, "magnetic_order": "none"}, "notes_on_the_results": {"notes": ["The remaining notes are on the crystal's structure and ground state.", "Another structure of this formula, one from OQMD in space group P-3m1, lies 20 meV per atom below the crystal."]}, "run_times": {"this_property": ["HSE06 single point with band energies (6 atoms, 135 k-points, bands at 8 k-points): 28 s on 16 vCPUs (AMD EPYC)."]}}